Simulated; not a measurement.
{"formula": "Sm3OsO7", "space_group": "Cmcm", "property": "band gap", "method": {"name": "HSE06, without phonons or spin–orbit coupling", "program": "our DFT code", "known_error": "In our one test on a magnet of a 4d or 5d metal HSE06's gap was about 2 eV wider than the measured one, and in 44 magnetic insulators of 3d metals it missed by 0.7 eV on average."}, "notes": ["Whether the gap is direct is judged in the zone of the magnetic cell, which is twice as large as the crystal's primitive cell and folds its bands.", "Real 4f levels can lie within the gap, and absorb light below it.", "Excitations within a partly filled d shell can absorb light far below this gap.", "Spin–orbit coupling, which is left out, may change this gap.", "The remaining notes are on the crystal's structure and ground state.", "Sm is calculated as trivalent, with its 4f electrons held in the core, so their moment and levels are left out. Its PAW file is pslibrary's, regenerated with an added f projector that was set by agreement with VASP.", "Sm's empty 4f level may really lie below the conduction band, and narrow the gap.", "The ground state's values with spin–orbit coupling are our DFT code's without it, plus the changes that VASP finds in r²SCAN, since our DFT code can't add it with our PAW files that hold 4f electrons in the core.", "The magnetic orders were compared without spin–orbit coupling, which is strong on Os, and can change which is lowest.", "r²SCAN can choose the wrong magnetic order, or give one to a crystal that really has none."], "caution": "The crystal's structure or ground state is in some doubt; see the notes after the results.", "values": {"band_gap_eV": 2.5, "gap_type": "indirect", "least_direct_gap_eV": 2.54, "band_gap_with_spin_orbit_eV": null}, "structure": {"cell": {"a": 10.755, "b": 7.398, "c": 7.473}, "sites": [["Sm", "4a", 0, 0, 0], ["Sm", "8g", 0.2252, 0.3, 0.25], ["Os", "4b", 0, 0.5, 0], ["O", "4c", 0, 0.424, 0.25], ["O", "8g", 0.1321, 0.0251, 0.25], ["O", "16h", 0.126, 0.3114, 0.5367]], "relaxed_in": "r²SCAN", "starting_structure": "a measured one from the Crystallography Open Database"}, "ground_state": {"method": "r²SCAN", "program": "our DFT code", "energy_above_hull_meV_per_atom": 5, "band_gap_eV": 1.28, "band_gap_with_spin_orbit_eV": 0.94, "magnetic_order_without_4f_moments": "antiferromagnetic"}, "notes_on_the_results": {"notes": ["HSE06 with spin–orbit coupling isn't set up here for magnets. The change that the coupling makes in VASP's r²SCAN would leave a gap of 2.16 eV, but what it does to this partly filled shell there needn't hold in HSE06.", "The remaining notes are on the crystal's structure and ground state.", "The crystal lies 5 meV per atom above another structure of this formula, in space group Pna2_1.", "The ground state's band edges weren't searched for again with spin–orbit coupling, so its gap with that may be too wide."]}, "run_times": {"this_property": ["Our DFT code, HSE06 single point with band energies (44 atoms, 18 k-points, bands at 7 k-points, spin-polarised): 19 min on 32 vCPUs (AMD EPYC)."]}}